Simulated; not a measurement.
{"formula": "FeP4", "space_group": "P2_1/c", "property": "lattice thermal conductivity", "of": {"temperature_K": 300}, "method": {"name": "the phonons' Boltzmann equation with three-phonon, four-phonon and isotope scattering, and wave-like tunnelling between branches, on forces from r²SCAN", "program": "The DFT code, phono3py 4.13 and FourPhonon 1.3, with our own scripts for the force constants", "known_error": "In our test of r²SCAN near 300 K on 44 crystals that are bonded in three dimensions, it lay typically 13% above single crystals' measured values and 50% above polycrystals', and one in ten was off by a factor of 2."}, "notes": ["The conductivity is a mean over directions, for the perfect lattice as it is at 0 K, whether or not that survives to this temperature.", "The force constants were fitted to the forces in 70 randomly displaced supercells, with Born charges found by perturbation theory with r²SCAN.", "The strongest bonds set the cubic forces' share, which says little of a loosely held atom.", "The carriers' medians are weighted by the heat that each mode carries, and that of the free path needn't be the product of the other two. These medians follow whichever modes still carry the heat, so more scattering can raise them.", "Branches are counted from the lowest at each wavevector.", "The phonons' mesh has 189 wavevectors, and a listed mode's share of the heat is that of all its equivalent wavevectors together. The modes nearest Γ also stand for the longer waves that the mesh misses, so their shares, and those of the lowest frequencies, depend on the mesh.", "Tunnelling between branches is in the conductivity, and is left out of the shares of the heat and of the medians.", "The grains' walls are taken to scatter every phonon. The values by axis within one grain include tunnelling.", "An element's sites are numbered in the order in which the structure lists them.", "Wavevectors q are in the reciprocal axes of the conventional cell.", "The remaining notes are on the crystal's structure and ground state.", "A real form can lie above another if it is made at high pressure or temperature. DFT can also misrank two forms, as r²SCAN puts rutile above anatase, and hcp Co above bcc.", "r²SCAN puts the magnetic metals Cr, Fe and Co too low in energy beside many of their compounds, so one that has been made can seem unstable, most of all where that element is among its competing phases.", "The gap in r²SCAN is typically 20 to 30% too narrow, by our tests."], "caution": "The crystal's structure or ground state is in some doubt; see the notes after the results.", "values": {"conductivity_W_per_m_K": 34, "conductivity_by_axis_W_per_m_K": {"a": 38, "b": 30, "c": 36}, "isotopically_pure_conductivity_W_per_m_K": 35, "conductivity_in_100_nm_grains_W_per_m_K": 17, "conductivity_by_axis_within_one_100_nm_grain_W_per_m_K": {"a": 18, "b": 14, "c": 19}, "frequency_below_which_heat_is_carried_in_100_nm_grains_cm-1": {"50%": 162, "90%": 268}, "percent_of_heat_by_the_lowest_three_branches_in_100_nm_grains": 36, "lattice_thermal_diffusivity_mm2_per_s": 15, "isochoric_heat_capacity_MJ_per_m3_K": 2.3, "heat_carriers": {"median_free_path_nm": 100, "median_speed_km_per_s": 4.6, "median_lifetime_ps": 21, "percent_of_heat_capacity_that_carries_half_the_heat": 1.8}, "frequency_below_which_heat_is_carried_cm-1": {"50%": 124, "90%": 233}, "percent_of_heat_by_frequency_cm-1": {"0 to 50": 6, "50 to 100": 31, "100 to 150": 26, "150 to 200": 20, "200 to 250": 9, "250 to 300": 5, "over 300": 3}, "percent_of_heat_by_branch": {"1": 23, "2": 16, "3": 16, "4": 6, "5": 7, "6": 4, "7 to 90": 28}, "modes_that_carry_the_most_heat": [{"branch": 1, "at": "q = (1/9, 1/3, 0)", "equivalent_wavevectors": 4, "frequency_cm-1": 57, "speed_km_per_s": 4.8, "lifetime_ps": 110, "percent_of_heat": 2.4}, {"branch": 3, "at": "q = (1/9, 0, 0)", "equivalent_wavevectors": 2, "frequency_cm-1": 67, "speed_km_per_s": 8.1, "lifetime_ps": 58, "percent_of_heat": 2.2}, {"branch": 3, "at": "q = (0, 1/3, 0)", "equivalent_wavevectors": 2, "frequency_cm-1": 66, "speed_km_per_s": 7.6, "lifetime_ps": 61, "percent_of_heat": 2.2}, {"branch": 1, "at": "q = (0, 1/3, 1/7)", "equivalent_wavevectors": 4, "frequency_cm-1": 51, "speed_km_per_s": 4.8, "lifetime_ps": 84, "percent_of_heat": 1.9}, {"branch": 3, "at": "q = (0, 0, 1/7)", "equivalent_wavevectors": 2, "frequency_cm-1": 55, "speed_km_per_s": 7.9, "lifetime_ps": 58, "percent_of_heat": 1.6}, {"branch": 1, "at": "q = (1/9, 1/3, −1/7)", "equivalent_wavevectors": 4, "frequency_cm-1": 65, "speed_km_per_s": 5.0, "lifetime_ps": 63, "percent_of_heat": 1.4}, {"branch": 1, "at": "q = (0, 1/3, 0)", "equivalent_wavevectors": 2, "frequency_cm-1": 45, "speed_km_per_s": 5.4, "lifetime_ps": 62, "percent_of_heat": 1.1}, {"branch": 1, "at": "q = (1/9, 0, 0)", "equivalent_wavevectors": 2, "frequency_cm-1": 46, "speed_km_per_s": 5.7, "lifetime_ps": 61, "percent_of_heat": 1.1}], "heat_capacity_weighted_anharmonic_linewidth_percent_of_frequency": 0.2, "cubic_forces_at_classical_thermal_displacements_percent_of_harmonic": 11, "four_phonon_percent_of_heat_carrying_phonons_scattering": 3, "tunnelling_percent_of_conductivity": 1}, "structure": {"cell": {"a": 4.615, "b": 13.641, "c": 6.997, "beta": 101.57}, "sites": [["Fe", "2a", 0, 0, 0], ["Fe", "4e", 0.1426, 0.1695, 0.3812], ["P", "4e", 0.0725, 0.7249, 0.8644], ["P", "4e", 0.1961, 0.5535, 0.2506], ["P", "4e", 0.2636, 0.6129, 0.6953], ["P", "4e", 0.3455, 0.1072, 0.1465], ["P", "4e", 0.3686, 0.056, 0.5706], ["P", "4e", 0.4927, 0.2195, 0.9686]], "relaxed_in": "r²SCAN", "starting_structure": "a calculated one from the Materials Project"}, "ground_state": {"method": "r²SCAN", "program": "dft", "energy_above_hull_meV_per_atom": 6, "magnetic_order": "none"}, "notes_on_the_results": {"notes": ["The conductivity would be 3% higher without four-phonon scattering, and 1% higher in the relaxation-time approximation.", "Our own correction for the longest sound waves, which phono3py's mesh samples poorly, gives 11% of the conductivity.", "By the fitted force constants, the lowest optical mode at Γ is 128 cm⁻¹, with 72% of its kinetic energy on P (22% on P6 and 22% on P1) and 28% on Fe (28% on Fe2); and the lowest mode of the waves that double the cell, at q = (0, 1/2, 0), is 66 cm⁻¹, with 70% of its kinetic energy on P (12% on P6 and 12% on P1) and 30% on Fe (20% on Fe2). A mode can be low because its atoms are heavy, so these shares needn't show which atom is held most loosely.", "A separate calculation of its harmonic spectrum, by frozen waves, found no imaginary mode at its own wavevectors.", "The remaining notes are on the crystal's structure and ground state.", "The crystal lies 6 meV per atom above another structure of this formula, a measured one (COD 1539808) in space group C2/c."]}, "run_times": {"this_property": ["Drawing of randomly displaced supercells: 3 s on 4 vCPUs (AMD EPYC).", "r²SCAN single point, 74 runs: from 12 s (90 atoms, 8 k-points) to 76 s (150 atoms, 6 k-points) on 16 vCPUs, summing to 36 min.", "r²SCAN DFPT permittivity and Born charges with their ground state (30 atoms, 56 k-points, further k-points of its own for the field's response): 98 s on 16 vCPUs (AMD EPYC).", "phono3py and FourPhonon, phonon Boltzmann transport with three-phonon scattering and randomly sampled four-phonon processes, after a fit of force constants to given forces (30 atoms, 189 three-phonon q-points): 12 min on 16 vCPUs (AMD EPYC).", "Together these used 13 vCPU-hours."]}}